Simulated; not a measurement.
{"formula": "BaPdCu2Ga4", "space_group": "R-3m", "property": "electric field gradients and quadrupole couplings", "method": {"name": "r²SCAN", "program": "dft", "known_error": "In our tests on 74 crystals, 83 quadrupole couplings of various elements lay typically 10% from the measured ones, and within 25% four times in five, though small ones can be far off."}, "notes": ["The gradients are for atoms at rest. Vzz is the tensor's principal value of largest size. A coupling is the size of eQVzz/h, for the isotope's tabulated quadrupole moment Q (Stone, IAEA, INDC(NDS)-0833, 2021). A site's number counts its element's sites in the structure's order."], "caution": "Some of these results are doubtful; see the notes after them.", "values": {"sites": {"Ba": {"Vzz_1e21_V_per_m2": -5.68, "asymmetry": 0.0, "isotope": "137Ba", "quadrupole_coupling_size_MHz": 32.4, "highest_NQR_line_MHz": 16.2}, "Pd": {"Vzz_1e21_V_per_m2": null}, "Cu": {"Vzz_1e21_V_per_m2": -0.23, "asymmetry": 0.0, "Vzz_axis": "along c", "isotope": "63Cu", "quadrupole_coupling_size_MHz": 1.21, "highest_NQR_line_MHz": 0.605}, "Ga1": {"Vzz_1e21_V_per_m2": 5.68, "asymmetry": 0.0, "isotope": "69Ga", "quadrupole_coupling_size_MHz": 23.5, "highest_NQR_line_MHz": 11.7}, "Ga2": {"Vzz_1e21_V_per_m2": -4.8, "asymmetry": 0.0, "isotope": "69Ga", "quadrupole_coupling_size_MHz": 19.9, "highest_NQR_line_MHz": 9.93}}}, "structure": {"cell": {"a": 4.202, "c": 29.739}, "sites": [["Ba", "3a", 0, 0, 0], ["Pd", "3b", 0, 0, 0.5], ["Cu", "6c", 0, 0, 0.2244], ["Ga", "6c", 0, 0, 0.1296], ["Ga", "6c", 0, 0, 0.4113]], "relaxed_in": "r²SCAN", "starting_structure": "a calculated one from the Alexandria database"}, "ground_state": {"method": "r²SCAN", "program": "dft", "energy_above_hull_meV_per_atom": 95, "magnetic_order": "none"}, "notes_on_the_results": {"notes": ["In 10²¹ V/m², Vzz comes out as −2.28 (asymmetry 0.00) at Pd. That isn't given as a value, since it changes much with the k-points.", "At Cu, a coarser mesh of k-points changes the gradient by 16%.", "By Löwdin's projections, Cu's d orbitals hold 9.71 electrons, and dxy + dx²−y² − (dxz + dyz)/2 − dz² is −0.05, with z along the axis of Vzz. These counts move charge from anions to cations, so they compare only between sites with like neighbours, and to about 0.03 electron. A positive imbalance makes Vzz more positive, but uneven p orbitals, which aren't counted, often outweigh it.", "At Ba, Ga1 and Ga2, a coarser mesh of k-points may change the gradient by up to a quarter, or by 0.04 × 10²¹ V/m² where it is small."]}, "run_times": {"this_property": ["r²SCAN single point with electric field gradients, 2 runs (8 atoms): 9 s (1,350 k-points) and 18 s (3,267 k-points) on 16 vCPUs (AMD EPYC).", "r²SCAN single point (8 atoms, 722 k-points): 38 s on 4 vCPUs (Intel Xeon).", "Together these used 9.7 vCPU-minutes."]}}